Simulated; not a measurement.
{"formula": "ScCu2In", "space_group": "Fm-3m", "property": "barrier to an atom's migration", "of": {"atom": "Cu", "mechanism": "interstitial", "path": "the easiest"}, "method": {"name": "r²SCAN in a supercell, on paths from nudged elastic bands in the learned potential PET-MAD", "program": "The DFT code, with UPET 0.3.1 and ASE 3.30 for the paths", "known_error": "For self-interstitials in our tests, plain r²SCAN was within 0.06 eV of the measured barrier in four pure metals, and 0.8 eV above it in platinum."}, "notes": ["The barrier is the least energy, above the lowest form of one isolated interstitial, at which the hops that were found join into an endless path. The energy to make the interstitial, its binding to other defects, and zero-point motion are left out.", "The supercell has 64 atoms and repeats every 11.0 Å, with the crystal's lattice held. The interstitial is neutral, since the crystal is a metal.", "The potential's own figures and the hops' lengths come from structures that the learned potential PET-MAD relaxed and DFT didn't. The potential was trained on r²SCAN.", "Fixed settings of the search for hops, unless a run says otherwise: BFGS relaxes the defect's forms to 0.015 eV/Å or for 150 steps, whichever comes first. Each hop is first relaxed halfway along, in up to 5 of the roomiest ways past the atoms in between. Only hops that may bear on a barrier, and a few more, get a band, by one of those ways. Another way gets one only if its middle lies below that band's top, so a lower way can be missed. A band starts with 5 to 9 images between its ends, and has springs of 1 eV/Å² and the improved tangent. FIRE moves it to 0.3 eV/Å or for 25 steps, and then, with its top image climbing and looser limits for the others, to 0.04 eV/Å or for 80 steps. A band that passes a resting place is split there. A top image that hasn't settled is then moved on its own, by BFGS. A hop is given up if its ends relax to other places, if over 0.12 eV/Å is left on its top image, or if an atom jumps over 2.2 Å between images. In a larger cell BFGS relaxes each form and saddle to 0.01 eV/Å or for 110 steps, with a saddle kept from moving along its unstable mode, or along its band if none is found. It counts as lost there if its fastest atom's distance to one of its 4 nearest neighbours changes by over 0.3 Å. Any band still running 120 minutes into the search is stopped, and so is any relaxation at 180 minutes.", "Fixed settings of the denser bands in PET-MAD: up to 12 hops that still have no saddle, and may decide the easiest path or the barrier that was asked for, get such bands from two starts, and keep the lower. Those have 7 to 35 images between their ends, whatever number the run has set, and springs of 5 eV/Å². FIRE moves them whole for up to 250 steps, and only then do their top images climb, by BFGS. They are given up 220 minutes into the search, and in this potential the search's other two limits on time are 180 minutes longer than usual.", "Fixed settings of DFT's correction of a hop: it takes up to 10 quasi-Newton steps, which start from the potential's force constants and move no atom over 0.2 Å. They end once the next is predicted to change the energy by under 0.02 eV, or 0.06 after the last that is allowed, and that change is added. A saddle whose first forces reach 0.15 eV/Å (rms) is also tested by a step off it, if any step is left."], "structure": {"cell": {"a": 6.362}, "sites": [["Sc", "4a", 0, 0, 0], ["Cu", "8c", 0.25, 0.25, 0.25], ["In", "4b", 0.5, 0.5, 0.5]], "relaxed_in": "r²SCAN", "starting_structure": "a measured one from the Crystallography Open Database"}, "values": {"barrier_eV": 0.09, "path_crosses_the_crystal": "in all three directions", "hops_calculated_in_DFT": [{"between": "form B and form A", "atoms_move_by_Å": [1.12, 1.06], "saddle_above_the_lowest_form_eV": 0.09}], "energy_above_the_lowest_form_eV": {"form B": 0.0, "form A": 0.09}, "by_the_learned_potential_alone": {"barrier_without_size_correction_eV": 0.07, "energies_along_the_limiting_hop_without_size_correction_eV": [0.01, 0.04, 0.04, 0.03, 0.0, 0.03, 0.07, 0.02, 0.0], "limiting_hop_bows_by_Å": 0.7}}, "ground_state": {"method": "r²SCAN", "program": "dft", "energy_above_hull_meV_per_atom": 9, "magnetic_order": "none"}, "notes_on_the_results": {"notes": ["As the potential relaxes it in this supercell, without DFT, the interstitial can rest in several forms. Form A is at (0.00, 0.25, 0.25), with 2 Cu at 2.18 Å, 2 Sc at 2.43 Å and 2 In at 2.46 Å. Form B, which is 0.01 eV higher, is a pair of Cu atoms 2.14 Å apart, in place of one on a site of Cu.", "The limiting hop runs uphill nearly all the way, so the barrier is the interstitial's own energy at its upper end, from which it has next to no barrier against falling back. For the limiting saddle and the other form, DFT's energy is that of a structure which the potential relaxed and DFT didn't, since DFT's forces on it were already small.", "The barrier isn't corrected for the strain between the defect and its periodic copies, which is often worth 0.1 eV. The potential's correction, from a cell of 256 atoms (18.0 Å), wasn't applied, since it would cancel over half of the barrier: it is −0.06 eV. With the larger cell's energies, the potential's own barrier would go from 0.07 to 0.01 eV. No elastic band was run there, and its forms and saddles were only relaxed again, so one of them may have turned into another.", "Where the potential has the limiting hop's saddle, the Cu that moves farthest has 2 Cu at 2.12 to 2.32 Å, 2 Sc at 2.45 Å and 2 In at 2.48 Å (of the other atoms the nearest is Cu, at 3.33 Å). In the potential, and before any correction for the cell's size, the limiting hop has a resting place on the way, 0.07 eV below the saddle.", "On the potential's interstitial and saddle, r²SCAN found forces of 0.06 eV/Å (rms). Relaxing the interstitial in r²SCAN moved atoms by up to 0.08 Å. That took 1 step for the interstitial.", "In the supercell the potential has 0.07 eV for the saddle that limits its own easiest path, and on the same structures, with no atom moved, a second potential, PET-OMat, has −0.01 eV.", "The search follows a limited number of forms and hops, and can miss a lower path. Of 6 candidate hops, 1 was followed to a saddle. The search dropped 5 of the 6 beforehand, for lying over about 5 eV halfway or for sliding to another resting place."]}, "run_times": {"this_property": ["The learned potential PET-MAD, relaxations and nudged elastic bands for an interstitial's hops, then single points of the smaller cell in PET-OMat (65 atoms, at least 1 path, minima and saddles relaxed again with 257 atoms): 5.4 min on 16 vCPUs (AMD EPYC).", "The learned potential PET-MAD, finite-difference Hessian to precondition DFT's steps, 3 runs (65 atoms): 43 to 54 s each on 4 vCPUs (Intel Xeon), summing to 2.5 min.", "r²SCAN single point, 4 runs (65 atoms, 4×4×4 k-mesh): 54 s to 7.0 min each on 16 vCPUs, summing to 10 min.", "Together these used 4.4 vCPU-hours."]}}